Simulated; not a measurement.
{"fragment": "Pt(PF3)4", "formula": "PtP4F12", "face": "Pt(111)", "about": "Part of a network of reactions for the thermal atomic layer deposition of Pt on itself. The slab was cut from the crystal at rev-vdW-DF2's lattice (a = 3.954 Å), and is 6.8 Å thick, with its lowest 50% of atoms held. In rev-vdW-DF2's tests of this slab with Cl, CO and an adatom, a finer k-mesh than the energies' moved an energy of adsorption by up to 0.02 eV (1.5%), a wider cell (where the site was the same) by 0.03 eV (1.7%), and more held layers by 0.04 eV (2.7%), where the percentages are of those energies' mean size.", "method": "Plane-wave PAW DFT. rev-vdW-DF2 made the structures and vibrations, from starts that learned potentials proposed, and r²SCAN+rVV10, optB88-vdW and RPBE are single points on those structures. optB88-vdW is close kin to rev-vdW-DF2, so their agreement shows little, and RPBE has no dispersion, so it binds large fragments too weakly. A star marks what is adsorbed. Each fragment is alone in its cell on a clean face, where a film that grows is crowded and rough. Energies are electronic, with no zero-point energy unless they say so. The slab is Pt100, with its lowest 50 atoms held, in a cell of 1.69 nm² by 27.5 Å, with a dipole correction. Its k-mesh is 2×2 shifted for structures and 2×2 shifted for energies, which are extrapolated from a Gaussian smearing of 0.2 eV. Each energy had a search for lower electronic states. rev-vdW-DF2's also tested for a magnet, and the other methods have spin only where it found one. Free molecules and solids were relaxed in rev-vdW-DF2 too, in cells and meshes of their own, and each method has one cutoff for them and the slab. Atoms count as bonded within 1.22 times the sum of their covalent radii plus 0.1 Å, and hollows of different stacking aren't told apart. Wavenumbers are with the slab held still, so by the reduced mass the stretch of a bond to one of its atoms is too low, by up to about half where that atom is much the lighter.", "search": "The learned potential PET-MAD relaxed 112 starts, which were made by bringing the free molecule down onto the face, so a form that lies behind a barrier isn't among them. It then tried 96 changes to the lowest. Another learned potential relaxed 144 more starts. DFT relaxed 4 of the proposed structures. Its metal stayed off the slab. ", "known_errors": ["Against 9 binding energies of H, O and small molecules on Ru, Rh and Ir, derived from measurements, the mean absolute error was 0.33 eV (29% of the mean size) in rev-vdW-DF2, 0.49 (43%) in r²SCAN+rVV10, 0.33 (29%) in optB88-vdW and 0.29 (25%) in RPBE. In rev-vdW-DF2, all of them were too strong. RPBE's error is mostly that of NH₃ and two alkanes, which it binds too weakly or not at all. In rev-vdW-DF2, 7 differences between them of over 0.2 eV (0.61 on average) were 25% off, and 100% had the right sign. So rev-vdW-DF2 missed our pass mark (0.2 eV and 25%, with differences under 50% off and 85% right in sign). Trends between faces are barely tested. No measured case had a halogen, a precursor or a large ligand, or was on Mo or a compound.", "In all 26 whole reactions that were checked against tabulated enthalpies (of metal halides, carbonyls and RuO₄), all four methods put the way from the gaseous precursor to the film too far uphill, by a mean 1.6 to 1.9 eV a molecule (47% to 57% of the mean size). Their spread doesn't show this error, and how it's shared among the steps is unknown.", "A random 75 early fragments were searched again, about three times as hard and from another seed. In rev-vdW-DF2 that found a state over 0.1 eV lower (3% of a mean formation energy) in 6 of them, by at most 0.8 eV. The larger ones among them had had about 50 to 65 starts on PET-MAD, where later ones have 112."], "adsorption_energy_eV": {"reaction": "Pt(PF3)4(g) → Pt(PF3)4*", "rev-vdW-DF2": -0.57, "r²SCAN+rVV10": -0.85, "optB88-vdW": -0.8, "RPBE": 0.34, "range": "1.19 eV, 186% of their mean size (0.28 eV without RPBE)", "signs": "differ, but only by RPBE's"}, "formation_energy_eV": {"reaction": "Pt(solid) + 12 HF(g) + 4 PH3(g) → Pt(PF3)4* + 12 H2(g)", "rev-vdW-DF2": -7.83, "r²SCAN+rVV10": -8.94, "optB88-vdW": -8.58, "RPBE": -5.21, "range": "3.73 eV, 49% of their mean size (1.11 eV without RPBE)", "signs": "agree"}, "desorption": {"about": "Whole, by detailed balance with an ideal gas, assuming that every collision sticks with no barrier, on 15 sites a nm². It may react sooner. The adsorbate's atoms vibrate harmonically on a rigid slab, with imaginary modes and those under 50 cm⁻¹ raised to that, which understates the entropy of what is loosely bound.", "°C": [200, 300, 400], "rev-vdW-DF2_zero_point_change_on_adsorbing_eV": 0.01, "free_energy_of_adsorption_at_10_Pa_eV": {"rev-vdW-DF2": [0.79, 1.06, 1.32], "r²SCAN+rVV10": [0.5, 0.77, 1.03], "optB88-vdW": [0.56, 0.83, 1.09]}, "log10_rate_constant_per_s": {"rev-vdW-DF2": [11.9, 12.8, 13.4], "r²SCAN+rVV10": [8.9, 10.3, 11.2], "optB88-vdW": [9.5, 10.8, 11.6], "range": [3.0, 2.5, 2.2]}, "unbound_at_this_structure_or_too_weakly_bound_for_a_rate_in": ["RPBE"]}, "in_rev-vdW-DF2": {"bonded": "no bond to the slab", "bonds_to_the_slab_Å": "none, and the nearest contact is 3.26 Å", "own_bonds_Å": {"Pt1–P3": 2.25, "F2–P3": 1.58, "P3–F4": 1.58, "P3–F5": 1.58, "Pt1–P7": 2.25, "F6–P7": 1.57, "P7–F8": 1.57, "P7–F9": 1.57, "Pt1–P11": 2.25, "F10–P11": 1.58, "P11–F12": 1.58, "P11–F13": 1.58, "Pt1–P15": 2.25, "F14–P15": 1.58, "P15–F16": 1.58, "P15–F17": 1.58}, "bader_charge_e": -0.06, "bader_charges_e": {"Pt1": -0.41, "F2": -0.8, "P3": 2.47, "F4": -0.79, "F5": -0.8, "F6": -0.79, "P7": 2.48, "F8": -0.79, "F9": -0.79, "F10": -0.8, "P11": 2.47, "F12": -0.79, "F13": -0.8, "F14": -0.8, "P15": 2.47, "F16": -0.79, "F17": -0.8}, "work_function_eV": {"clean": 5.94, "with_it": 5.77}, "largest_move_of_a_slab_atom_Å": 0.02, "wavenumbers_cm-1": "7i 5i 11 21 23 24 25 41 42 48 49 49 56 57 57 151 151 152 198 198 198 201 201 203 212 215 215 334 334 342 345 345 347 354 354 473 473 479 499 788 788 807 816 822 822 830 831 847 847 848 889", "structure_Å": "Pt1 0.00 0.00 4.82; F2 -1.19 2.68 3.25; P3 0.00 2.14 4.12; F4 0.01 3.28 5.21; F5 1.20 2.67 3.24; F6 -1.19 -0.69 7.85; P7 0.00 0.00 7.08; F8 1.20 -0.69 7.84; F9 0.01 1.37 7.85; F10 1.71 -2.38 3.24; P11 1.85 -1.07 4.12; F12 2.83 -1.65 5.21; F13 2.91 -0.31 3.24; F14 -2.92 -0.29 3.25; P15 -1.86 -1.06 4.12; F16 -2.84 -1.63 5.21; F17 -1.73 -2.36 3.24"}, "run_times": ["a search for a fragment's poses with the learned potential PET-MAD (117 atoms): 1,447 s on 16 vCPUs (Intel Xeon).", "relaxations with a learned potential, and not DFT (117 atoms): 51 s on one shared H100.", "rev-vdW-DF2 relaxation of a slab, 5 runs (100 to 117 atoms): 124 to 2,017 s each on 16 vCPUs (AMD EPYC, Intel Xeon).", "rev-vdW-DF2 single point on a slab, with a search for lower electronic states, 3 runs (100 to 117 atoms): 143 to 1,096 s each on 16 vCPUs (AMD EPYC, Intel Xeon).", "r²SCAN+rVV10 single point on a slab, with a search for lower electronic states, 2 runs (100 to 117 atoms): 306 to 452 s each on 16 vCPUs (AMD EPYC).", "optB88-vdW single point on a slab, with a search for lower electronic states, 2 runs (100 to 117 atoms): 60 to 235 s each on 16 vCPUs (AMD EPYC, Intel Xeon).", "RPBE single point on a slab, with a search for lower electronic states, 2 runs (100 to 117 atoms): 84 to 179 s each on 16 vCPUs (Intel Xeon).", "rev-vdW-DF2 force constants of an adsorbate by finite differences in the DFT code, 3 runs (117 atoms): 1,010 to 2,570 s each on 16 vCPUs (AMD EPYC, Intel Xeon)."]}